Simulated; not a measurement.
{"formula": "Ca2AuBi", "space_group": "Fm-3m", "property": "band gap", "method": {"name": "HSE06, without phonons or spin–orbit coupling, but for the values that name the coupling", "program": "dft", "known_error": "In our tests HSE06 closed several narrow gaps, of up to 0.3 eV, and an optical one of 0.75 eV. A zero can also be false where the real crystal has a lower symmetry."}, "notes": ["The change that spin–orbit coupling makes to the gap is from HSE06 made self-consistent with it.", "A gap that the coupling opens usually lies between inverted bands.", "The remaining notes are on the crystal's structure and ground state.", "The ground state's two gaps alone don't show whether spin–orbit coupling has inverted the bands."], "structure": {"cell": {"a": 7.528}, "sites": [["Ca", "8c", 0.25, 0.25, 0.25], ["Au", "4a", 0, 0, 0], ["Bi", "4b", 0.5, 0.5, 0.5]], "relaxed_in": "r²SCAN+rVV10", "starting_structure": "a calculated one from the Open Quantum Materials Database"}, "values": {"band_gap_eV": 0.0, "band_gap_with_spin_orbit_eV": 0.19}, "ground_state": {"method": "r²SCAN+rVV10", "program": "dft", "energy_above_hull_meV_per_atom": 41, "band_gap_eV": 0.2, "band_gap_with_spin_orbit_eV": 0.05, "magnetic_order": "none"}, "notes_on_the_results": {"notes": ["The bands touch, cross or nearly do, so any gap is under 0.05 eV.", "The band edges aren't followed once the gap has closed, so how far the bands overlap or have crossed is unknown.", "The remaining notes are on the crystal's structure and ground state.", "Another structure of this formula, one from our own calculations in space group P2_1/m, lies 31 meV per atom below the crystal."]}, "run_times": {"this_property": ["HSE06 single point with band energies (4 atoms, 5×5×5 k-mesh, bands at 5 k-points): 14 s on 16 vCPUs (AMD EPYC).", "HSE06+SOC single point with band energies, 4 runs (4 atoms, 5×5×5 k-mesh): from 54 s (bands at 6 k-points) to 81 s (bands at 3 k-points) on 16 vCPUs (AMD EPYC), summing to 4.5 min.", "Together these used 76 vCPU-minutes."]}}